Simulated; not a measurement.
{"formula": "LaY6Sc2", "space_group": "P-62m", "property": "magnetic ground state among collinear orders", "method": {"name": "r²SCAN", "program": "dft", "known_error": "On metals with no moment on V to Ni or in an f shell in our tests, it told rightly whether a magnet has a net moment or is an antiferromagnet in 4 of 7, gave moments to 7 of 18 that have no magnetic order, and made weak magnets' moments several times too large. Its competing phases and elements may have used any of our builds. Put on one zero, their energies agreed within 0.13 meV per atom in nine of ten, but about one magnetic run in fifty ended in another state."}, "notes": ["The moments are spins alone, and a site's is that within a sphere whose radius is about 0.4 of its atom's shortest bond.", "A label such as Y1 counts that element's sites, in the structure's order."], "caution": "Some of these results are doubtful; see the notes after them.", "values": {"magnetic_order": "ferromagnetic", "kind_of_order_is_decided_in_this_method": true, "net_moment_μB_per_formula_unit": 4.57, "magnetisation_T": 0.18, "site_moments_μB": {"La": 0.42, "Y1": 0.3, "Y2": 0.21, "Sc": 0.31}, "spin_polarisation_at_fermi_level_percent": -7, "list_of_orders": [{"order": "parallel spins", "energy_meV_per_magnetic_atom": 0}, {"order": "spins opposed in none of the Sc–Sc pairs at 3.53 Å and all of the La–Y1 pairs at 3.55 Å (0.2 μB on only half of the Y and 0.2 μB on Sc)", "energy_meV_per_magnetic_atom": 8.1}, {"order": "spins opposed in all of the Sc–Sc pairs at 3.53 Å (no moment on La, 0.1 μB on Y and 0.4 μB on Sc)", "energy_meV_per_magnetic_atom": 14.9}]}, "structure": {"cell": {"a": 9.711, "c": 3.529}, "sites": [["La", "1a", 0, 0, 0], ["Y", "3f", 0.3655, 0, 0], ["Y", "3g", 0.6829, 0, 0.5], ["Sc", "2d", "1/3", "2/3", 0.5]], "relaxed_in": "r²SCAN", "starting_structure": "a calculated one from the Alexandria database"}, "ground_state": {"method": "r²SCAN", "program": "dft", "energy_above_hull_meV_per_atom": 82}, "notes_on_the_results": {"notes": ["By their coarse meshes of k-points, the list's energies can be several meV off.", "The polarisation is averaged over about 0.1 eV, and is negative since it favours the minority spin.", "DFT often gives a metal weak moments that the real one lacks, so this one's may not be real.", "This is the lowest state found from 13 collinear starts. The list's distances and energies, per La or Y or Sc atom, are from rougher runs with fewer k-points, on the structure relaxed from parallel spins. With the two compared states relaxed and with the full k-points, the best other state lies 7.2 meV per La or Y or Sc atom higher. The list leaves out further states, from +15.4 up."]}}